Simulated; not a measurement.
{"formula": "BiP3O9", "space_group": "C222_1", "property": "relaxed structure and formation energy", "method": {"name": "r²SCAN", "program": "dft", "known_error": "On oxides and halides in our tests, it missed measured formation enthalpies by 0.07 eV per atom and volumes by 1% on average. Its competing phases and elements may have used any of our builds. Put on one zero, their energies agreed within 0.13 meV per atom in nine of ten, but about one magnetic run in fifty ended in another state."}, "notes": ["A learned potential took the relaxation's first steps, and DFT finished it. No distortion of lower symmetry was looked for, except any that an order of spins or orbitals brings, so the crystal may be unstable against one.", "The values with spin–orbit coupling rest on a further run, with no atom moved. All the others leave it out. In our tests on four compounds of Pb, formation energies lay 0.12 eV per atom below measured enthalpies on average without the coupling, and 0.03 below with it.", "The hull is built from a list of measured and predicted phases of these elements, in the same method. Most of those were relaxed by a learned potential and then loosely by DFT, which in a few left the potential's cell as it was.", "Without spin–orbit coupling, which lowers free atoms of Tl, Pb, Bi and Po, the cohesive energy is too high.", "A label such as P1 counts that element's sites, in the structure's order.", "The formation energy is relative to rhombohedral Bi, black P (measured enthalpies usually start from red P or else from white P, which lies higher) and O₂ molecules.", "With spin–orbit coupling a gap in r²SCAN is usually too narrow, so it needn't be nearer the real one than the gap without."], "caution": "Some of these results are doubtful; see the notes after them.", "structure": {"cell": {"a": 8.614, "b": 11.151, "c": 7.241}, "sites": [["Bi", "4a", 0.1401, 0, 0], ["P", "4a", 0.7451, 0, 0], ["P", "8c", 0.0101, 0.3246, 0.4542], ["O", "4b", 0, 0.378, 0.25], ["O", "8c", 0.0181, 0.1942, 0.041], ["O", "8c", 0.1336, 0.3914, 0.9511], ["O", "8c", 0.1562, 0.3713, 0.5387], ["O", "8c", 0.1616, 0.0238, 0.6711]], "relaxed_in": "r²SCAN", "before_relaxation": {"source": "a calculated one from the Alexandria database", "space_group": "C222_1", "cell": {"a": 8.711, "b": 11.261, "c": 7.323}, "sites": [["Bi", "4a", 0.1436, 0, 0], ["P", "4a", 0.7465, 0, 0], ["P", "8c", 0.0081, 0.3231, 0.4547], ["O", "4b", 0, 0.3744, 0.25], ["O", "8c", 0.0211, 0.1932, 0.0365], ["O", "8c", 0.1357, 0.391, 0.9537], ["O", "8c", 0.1535, 0.3703, 0.5388], ["O", "8c", 0.1602, 0.0216, 0.6711]]}}, "values": {"formation_energy_eV_per_atom": -2.16, "energy_above_hull_meV_per_atom": 6, "cohesive_energy_eV_per_atom": 5.08, "band_gap_eV": 5.5, "gap_is_direct": false, "least_direct_gap_eV": 5.52, "density_g_per_cm3": 4.26, "volume_Å3_per_atom": 13.37, "magnetic_order": "none", "formation_energy_with_spin_orbit_eV_per_atom": -2.112, "band_gap_with_spin_orbit_eV": 4.38, "least_direct_gap_with_spin_orbit_eV": 4.4, "dimensions_of_bonding": 3, "is_polar": false, "nearest_neighbours_Å": {"P–O": 1.47, "Bi–O": 2.28}, "neighbours": {"Bi": "8 O (6 at 2.28 to 2.43 and 2 at 2.89 Å)", "P1 and P2": "4 O at 1.47 to 1.60 Å", "O1 and O3": "2 P at 1.58 to 1.60 Å (136 to 137° apart)", "O2 and O4": "1 P at 1.47 to 1.49 Å and 1 Bi at 2.28 to 2.43 Å (P–O–Bi 145 to 163°)", "O5": "1 P at 1.50 Å and 2 Bi at 2.40 and 2.89 Å"}, "lowest_mixture_of_other_formulas": [{"formula": "BiP5O14", "space_group": "Pnma", "share_of_atoms": 0.513, "formation_energy_eV_per_atom": -2.166, "structure_is_from": "the Materials Project"}, {"formula": "Bi2P4O13", "space_group": "C2/c", "share_of_atoms": 0.487, "formation_energy_eV_per_atom": -2.153, "structure_is_from": "the Materials Project"}], "energy_above_that_mixture_meV_per_atom": 0}, "measured": ["Measured on BiP3O9 (P21/c): volume 13.07 Å³/atom (diffraction)."], "notes_on_the_results": {"notes": ["Through its 8 O, Bi shares edges with 2 Bi and 1 P, and corners with 6 P. Through its 4 O, P1 shares an edge with 1 Bi, and corners with 2 Bi and 2 P (P–O–P 137°). Through its 4 O, P2 shares corners with 2 Bi and 2 P (P–O–P 136 to 137°).", "The crystal lies 6 meV per atom above another structure of this formula, a measured one (COD 2106720) in space group P2_1/c. That structure has a formation energy of −2.166 eV per atom and 13.2 Å³ per atom, and is listed with 52 atoms in its primitive cell. On its own mesh of k-points, that structure's gap is 5.4 eV in r²SCAN.", "No moments survive from a start with parallel spins.", "The band gap is indirect, from a point near k = (0, 0.4, 0.5) to a point near k = (0.5, 0.5, 0.41). The least direct gap lies at a point near k = (0, 0, 0.41). Here k is in the reciprocal axes of the conventional cell.", "Without spin–orbit coupling, a wide gap in r²SCAN of an oxide of Bi is typically within about 10% of the measured edge of absorption."]}, "run_times": {"relaxation_and_ground_state": ["The learned potential PET-MAD, first guess at the structure, which DFT may not use (26 atoms): 15 s on 4 vCPUs (AMD EPYC).", "r²SCAN single point, 2 runs (26 atoms): 14 s (3×3×3 k-mesh) and 28 s (32 k-points, spin-polarised) on 4 vCPUs (AMD EPYC).", "r²SCAN single point (26 atoms, 128 k-points): 13 s on 16 vCPUs (AMD EPYC).", "r²SCAN relaxation (26 atoms, 32 k-points, 7 steps): 16 s on 16 vCPUs (AMD EPYC).", "r²SCAN single point with band energies, 3 runs (26 atoms, 32 k-points): from 16 s (bands at 40 k-points) to 20 s (bands at 60 k-points) on 16 vCPUs (AMD EPYC), summing to 54 s.", "r²SCAN+SOC single point with band energies, 2 runs (26 atoms, 3×3×3 k-mesh): 19 s (with a search for the band edges over many further k-points) and 26 s (bands at 14 k-points) on 16 vCPUs (AMD EPYC).", "Together these used 38 vCPU-minutes."]}}